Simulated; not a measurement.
{"formula": "Ru2TiSi", "space_group": "Fm-3m", "property": "thermal expansion", "method": {"name": "the quasi-harmonic approximation to first order (Grüneisen's relation), by finite displacements in r²SCAN", "program": "The DFT code for the forces and stresses, with our own scripts for the phonons and their sums", "known_error": "In our test of r²SCAN on 31 insulators without moments, mostly simple and all bonded in three dimensions, the mean coefficient near 300 K was typically 9% from the measured one, and nine in ten were within 20%."}, "notes": ["The phonons are frozen waves at 3 special wavevectors, in supercells of up to 16 atoms, with the crystal pulled and pushed by up to 0.8%.", "The modes and the stiffness are kept as at 0 K, so above 300 K a real crystal's coefficient usually rises further than these do.", "The full quasi-harmonic approximation, which lets the crystal soften as it swells and here, as a simplification, takes each frequency as a straight line in the strain, is no surer than the first order.", "In our test, a finer set of wavevectors typically moved the Grüneisen parameter of a group of modes by under 0.1, but by up to 0.4, and its mean frequency by up to 6%.", "The listed modes are at the volume of 0 K, and their Grüneisen parameters are for pressure from all sides. A single mode's is less sure than a group's, above all at a low frequency.", "Left out are defects, melting and other changes of phase, and any anharmonicity beyond the modes' shift with strain.", "A mean coefficient is over the directions, and at one temperature unless a range is named. The bulk moduli are Reuss's bound. Those at 0 and 300 K are the static lattice's at those temperatures' volumes, so they have only the softening that comes from swelling. The modes are grouped by frequency, and their Grüneisen parameters are weighted by heat capacity. Those, the thermal pressures and any compliances are at the volume of 0 K with zero-point motion, and the mean coefficient is the thermal pressure over three times the modulus there.", "Wavevectors q are in the reciprocal axes of the conventional cell.", "The remaining notes are on the crystal's structure and ground state.", "In an intermetallic compound, boride, carbide or silicide of a transition metal, the gap in r²SCAN can be too wide as well as too narrow."], "structure": {"cell": {"a": 5.96}, "sites": [["Ru", "8c", 0.25, 0.25, 0.25], ["Ti", "4a", 0, 0, 0], ["Si", "4b", 0.5, 0.5, 0.5]], "relaxed_in": "r²SCAN", "starting_structure": "a calculated one from the Materials Cloud three-dimensional crystals database, as copied in the data set Massive Atomic Diversity"}, "values": {"mean_linear_expansion_at_300_K_1e-6_per_K": 6.5, "mean_linear_expansion_by_temperature_1e-6_per_K": {"100 K": 2.9, "200 K": 5.6, "300 K": 6.5, "400 K": 6.9, "500 K": 7.0, "700 K": 7.2, "1000 K": 7.3, "1300 K": 7.3}, "mean_linear_expansion_from_300_to_1000_K_1e-6_per_K": 7.1, "fully_quasi_harmonic_expansion_at_300_K_1e-6_per_K": 6.7, "mean_gruneisen_parameter_at_300_K": 1.85, "mean_frequency_by_third_of_the_modes_cm-1": {"lowest": 170, "middle": 241, "highest": 326}, "gruneisen_parameter_by_third_of_the_modes": {"lowest": 1.6, "middle": 1.9, "highest": 2.1}, "part_of_mean_expansion_by_third_of_the_modes_1e-6_per_K": {"lowest": 2.0, "middle": 2.2, "highest": 2.3}, "thermal_pressure_at_300_K_MPa_per_K": 5.1, "zero_point_swelling_percent_of_volume": 0.4, "volume_at_300_K_Å3_per_atom": 13.33, "density_at_300_K_g_per_cm3": 8.66, "static_bulk_modulus_GPa": 266, "bulk_modulus_at_0_K_GPa": 262, "bulk_modulus_at_300_K_GPa": 258, "heat_capacity_at_constant_pressure_at_300_K_J_per_K_mol_atoms": 22.3, "specific_heat_at_300_K_J_per_g_K": 0.321, "calculated_wavevectors": [{"at": "q = (1/2, 0, 0)", "percent_of_zone": 25.0, "modes_as_cm-1_and_gruneisen_parameter": [[102, 1.8], [102, 1.8], [183, 1.71], [228, 1.44], [228, 1.44], [230, 1.81], [263, 2.13], [263, 2.13], [267, 2.13], [312, 2.34], [312, 2.34], [418, 1.48]]}, {"at": "q = (1/2, 1/2, 0)", "percent_of_zone": 50.0, "modes_as_cm-1_and_gruneisen_parameter": [[133, 1.8], [146, 1.1], [209, 1.71], [215, 1.36], [219, 1.85], [221, 1.93], [251, 2.11], [279, 1.88], [286, 2.5], [292, 2.56], [333, 1.98], [371, 1.43]]}, {"at": "W", "percent_of_zone": 25.0, "modes_as_cm-1_and_gruneisen_parameter": [[154, 2.1], [170, 1.76], [200, 1.73], [200, 1.73], [203, 1.31], [237, 1.33], [238, 2.03], [238, 2.03], [293, 2.12], [301, 2.48], [368, 1.79], [368, 1.79]]}]}, "ground_state": {"method": "r²SCAN", "program": "dft", "energy_above_hull_meV_per_atom": 0, "magnetic_order": "none"}, "notes_on_the_results": {"notes": ["The wavevectors were chosen by the learned potentials PET-OMAD and PET-MAD, which give 7.1 and 7.9 × 10⁻⁶/K for the mean coefficient at 300 K, on structures that the potentials relaxed and DFT didn't. In our tests such a set typically missed a denser one's mean coefficient by 1%, and one time in ten by 4%.", "No mode at these wavevectors has a negative Grüneisen parameter.", "In DFT the crystal has no imaginary mode at the wavevectors that were calculated for these numbers, near the volume that zero-point motion gives it. The electrons are smeared by 0.25 eV, which can hide an instability that comes from states near the Fermi level. The crystal is stable throughout the zone in the learned potentials PET-OMAD, PET-MAD and PET-OMat, on structures that the potentials relaxed and DFT didn't.", "A separate calculation of its harmonic spectrum, by frozen waves, found no imaginary mode at its own wavevectors."]}, "run_times": {"this_property": ["The learned potential PET-OMAD, relaxation, and quasi-harmonic phonons in supercells (4-atom unit cell): 40 s on 4 vCPUs (Intel Xeon).", "The learned potential PET-MAD, relaxation, and quasi-harmonic phonons in supercells (4-atom unit cell): 57 s on 4 vCPUs (Intel Xeon).", "The learned potential PET-OMat, relaxation, and quasi-harmonic phonons in supercells (4-atom unit cell): 41 s on 4 vCPUs (Intel Xeon).", "r²SCAN single point, 6 runs (4 atoms, 14×14×14 k-mesh): 8 to 12 s each on 4 vCPUs (Intel Xeon), summing to 62 s.", "r²SCAN single point, 10 runs (16 atoms): from 9 s (128 k-points) to 27 s (150 k-points) on 16 vCPUs, summing to 1.9 min.", "Together these used 44 vCPU-minutes."]}}